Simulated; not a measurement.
{"formula": "C4H9CuNO3", "space_group": "P2_1/c", "property": "altermagnetism and spin splitting", "method": {"name": "r²SCAN+rVV10", "program": "dft", "known_error": "Its classing of a given order agreed with a second analysis for all 137 antiferromagnets in our tests, so it is as sure as the calculated order and structure."}, "notes": ["The remaining notes are on the crystal's structure and ground state.", "r²SCAN binds monovalent Cu in oxides too weakly against divalent Cu and the metal, by about 0.1 eV for each Cu atom in our test against measurement. So it makes Cu₂O unstable against CuO and Cu, though the real one is stable.", "Without a U, the gap in r²SCAN+rVV10 of a compound with moments on an open d shell can be several times too narrow.", "r²SCAN+rVV10 can choose the wrong magnetic order, or give one to a crystal that really has none."], "structure": {"cell": {"a": 8.288, "b": 8.62, "c": 8.318, "beta": 99.54}, "sites": [["N", "4e", 0.1843, 0.1136, 0.3506], ["H", "4e", 0.1589, 0.2288, 0.3616], ["H", "4e", 0.1648, 0.0644, 0.4581], ["H", "4e", 0.26, 0.6954, 0.0579], ["H", "4e", 0.3411, 0.2291, 0.6495], ["H", "4e", 0.3445, 0.5696, 0.5468], ["H", "4e", 0.3507, 0.0872, 0.9114], ["H", "4e", 0.3812, 0.5333, 0.8386], ["H", "4e", 0.438, 0.149, 0.4283], ["H", "4e", 0.4818, 0.6543, 0.3339], ["Cu", "4e", 0.0151, 0.027, 0.1787], ["C", "4e", 0.1877, 0.6714, 0.1558], ["C", "4e", 0.3061, 0.0518, 0.0233], ["C", "4e", 0.3557, 0.0911, 0.3297], ["C", "4e", 0.3861, 0.1513, 0.1659], ["O", "4e", 0.1348, 0.0651, -0.001], ["O", "4e", 0.1427, 0.5302, 0.1651], ["O", "4e", 0.1551, 0.722, 0.745]], "relaxed_in": "r²SCAN+rVV10", "starting_structure": "a measured one from the Crystallography Open Database"}, "values": {"is_altermagnet": false, "largest_spin_moment_within_a_sphere_μB": 0.64, "best_other_order_less_best_altermagnet_meV_per_magnetic_atom": -14}, "ground_state": {"method": "r²SCAN+rVV10", "program": "dft", "energy_above_hull_meV_per_atom": 170, "magnetic_order": "antiferromagnetic"}, "notes_on_the_results": {"notes": ["In the calculated order, spins are opposed in all of the Cu–Cu pairs at 2.98 Å. The real crystal's pattern can be another.", "It isn't an altermagnet, since an inversion takes one spin's atoms to the other's, which makes the two spins' bands the same at every k-point. Of the orders that were searched, the best altermagnet lies 14 meV per Cu higher. That compares the best order of each sort on the structure and k-points of the search's rougher runs, and so leaves out what each gains by relaxing."]}}